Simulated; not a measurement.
{"material": "Si₀.₈₇₅Sn₀.₁₂₅/Si on Si(110)", "family": "junctions of silicon, germanium and tin", "design": {"substrate": "Si", "face": "110", "first": "Si0.875Sn0.125", "second": "Si"}, "junction": "Si₀.₈₇₅Sn₀.₁₂₅/Si on Si(110)", "substrate": "Si", "face": "110", "method": "VASP. Each layer is strained to the substrate's lattice and relaxed in r²SCAN+rVV10. Its band edges are HSE06's, plus the shift that spin–orbit coupling gives the valence edge in r²SCAN. A superlattice of the two, relaxed in r²SCAN, lines them up. An alloy's conduction edge is the centre of its lowest unfolded valley. Its valence edge comes from the centre of its cell's three top levels, split again by the standard three-band formula, with its parents' calculated splitting under this strain and the cell's own strength of spin–orbit coupling.", "check_against_measurements": {"summary": "Against 19 measured junctions on (001), the barrier for holes missed by 0.10 eV on average, which passed narrowly. Most were measured by only one laboratory each, 17 have pure silicon as one side, and only three differ in tin, by up to 10%. The four barriers for electrons all join silicon to alloys with at most 35% germanium, so those in germanium-rich or tin alloys are unchecked, as are junctions of germanium with its tin alloys, the (110) face and the gaps.", "properties": {"barrier for holes": {"bar": "met", "least_change_taken_as_resolved": "0.2 eV"}, "barrier for electrons": {"bar": "missed, with only four measured junctions against the six needed, though those were 0.05 eV off on average", "least_change_taken_as_resolved": "0.2 eV"}}}, "limits": "The atoms are at rest and the interfaces abrupt. Each layer is taken as coherent and uniform, whether or not it could be grown so. This method's gaps are mostly too small, by up to about 0.3 eV in cubic III–V compounds, 0.5 in cubic II–VI ones and 0.9 in ZnO, so it can close a narrow gap that is really open. Against the centre of the top levels in cells of 256 atoms, in r²SCAN without spin–orbit coupling, an alloy's valence edge was mostly within 0.04 eV, but up to 0.12 too low in alloys of very unlike anions, whose highest, partly localised level lay up to 0.18 above it. The small cell also mixes the valleys, so the conduction edge can lie 0.3 eV above the cell's lowest level, and is then uncertain by about 0.1.", "definition": "A barrier is the step in energy that a carrier meets in passing from the first layer into the second, as the mean of the superlattice's two interfaces. For electrons it is the second layer's conduction edge less the first's, and for holes the first layer's valence edge less the second's.", "barriers_eV": {"HSE06": {"electrons": 0.227, "holes": 0.503}, "HSE06 with spin–orbit coupling": {"electrons": 0.227, "holes": 0.526}}, "alignment_as_calculated": "of type I, with both carriers in the first layer", "first_layer": {"material": "Si0.875Sn0.125", "cell": "one special quasirandom structure of 32 atoms", "unstrained_a_by_Vegards_law_A": 5.569, "mean_strain_in_plane_percent": -2.46, "strain_along_growth_axis_percent": 1.38, "mean_tensile_stress_in_plane_GPa": -4.9, "mean_bond_lengths_A": {"Si–Si": 2.345, "Si–Sn": 2.512, "Sn–Sn": 2.663}, "band_gap_eV": {"HSE06": 0.409, "HSE06 with spin–orbit coupling": 0.37}, "HSE06_valleys_above_conduction_edge_eV": {"X": [0.43, 0.47, 0.0], "Δ": [0.39, 0.39, 0.04], "L": [1.49, 1.46, 1.02, 1.01], "Γ": [2.04]}, "splitting_of_top_two_valence_bands_from_its_parents_under_this_strain_eV": 0.118, "small_cells_own_highest_level_above_the_valence_edge_eV": 0.075, "structure_before_relaxing": {"cell_A": [[7.682, 0.0, 0.0], [0.0, 10.864, 0.0], [0.0, 0.0, 7.994]], "symbols": ["Si", "Si", "Si", "Si", "Si", "Si", "Si", "Sn", "Si", "Si", "Si", "Si", "Si", "Sn", "Si", "Sn", "Si", "Si", "Si", "Si", "Si", "Si", "Si", "Si", "Si", "Si", "Si", "Si", "Si", "Si", "Sn", "Si"], "positions_A": [[0.0, 0.0, 0.999], [0.0, 1.358, 2.998], [1.92, 2.716, 2.998], [1.92, 4.074, 0.999], [0.0, 0.0, 4.996], [0.0, 1.358, 6.995], [1.92, 2.716, 6.995], [1.92, 4.074, 4.996], [0.0, 5.432, 0.999], [0.0, 6.79, 2.998], [1.92, 8.148, 2.998], [1.92, 9.506, 0.999], [0.0, 5.432, 4.996], [0.0, 6.79, 6.995], [1.92, 8.148, 6.995], [1.92, 9.506, 4.996], [3.841, 0.0, 0.999], [3.841, 1.358, 2.998], [5.762, 2.716, 2.998], [5.762, 4.074, 0.999], [3.841, 0.0, 4.996], [3.841, 1.358, 6.995], [5.762, 2.716, 6.995], [5.762, 4.074, 4.996], [3.841, 5.432, 0.999], [3.841, 6.79, 2.998], [5.762, 8.148, 2.998], [5.762, 9.506, 0.999], [3.841, 5.432, 4.996], [3.841, 6.79, 6.995], [5.762, 8.148, 6.995], [5.762, 9.506, 4.996]]}, "structure_after_relaxing": {"cell_A": [[7.682, 0.0, 0.0], [0.0, 10.864, 0.0], [0.0, 0.0, 7.984]], "symbols": ["Si", "Si", "Si", "Si", "Si", "Si", "Si", "Sn", "Si", "Si", "Si", "Si", "Si", "Sn", "Si", "Sn", "Si", "Si", "Si", "Si", "Si", "Si", "Si", "Si", "Si", "Si", "Si", "Si", "Si", "Si", "Sn", "Si"], "positions_A": [[0.003, 0.015, 1.02], [-0.017, 1.376, 2.958], [1.936, 2.617, 2.87], [1.938, 4.015, 1.033], [-0.075, 0.144, 4.97], [-0.04, 1.345, 7.024], [1.916, 2.635, 7.109], [1.933, 3.996, 4.96], [-0.016, 5.291, 1.137], [-0.04, 6.779, 2.944], [1.921, 8.061, 2.877], [1.946, 9.514, 1.027], [-0.111, 5.425, 4.84], [0.061, 6.659, 7.018], [2.043, 8.148, 7.122], [1.938, 9.488, 4.981], [3.853, 0.037, 1.038], [3.852, 1.364, 2.962], [5.734, 2.727, 2.978], [5.738, 4.017, 1.02], [3.923, 0.165, 4.96], [3.877, 1.349, 7.026], [5.76, 2.758, 7.004], [5.728, 4.042, 4.968], [3.853, 5.391, 1.023], [3.873, 6.776, 2.962], [5.755, 8.19, 2.967], [5.757, 9.608, 1.132], [3.926, 5.523, 4.979], [3.798, 6.68, 7.03], [5.666, 8.325, 6.98], [5.753, 9.636, 4.834]]}}, "second_layer": {"material": "Si", "cell": "four atoms", "unstrained_a_by_Vegards_law_A": 5.432, "mean_strain_in_plane_percent": 0.0, "strain_along_growth_axis_percent": -0.0, "mean_tensile_stress_in_plane_GPa": 0.0, "mean_bond_lengths_A": {"Si–Si": 2.352}, "band_gap_eV": {"HSE06": 1.138, "HSE06 with spin–orbit coupling": 1.123}, "HSE06_valleys_above_conduction_edge_eV": {"Δ": [-0.0, -0.0, 0.0], "X": [0.15, 0.15, 0.15], "L": [1.1, 1.1, 1.1, 1.1], "Γ": [2.18]}, "r2SCAN_splitting_of_top_two_valence_bands_eV": 0.0, "structure_before_relaxing": {"cell_A": [[3.841, 0.0, 0.0], [0.0, 5.432, 0.0], [0.0, 0.0, 3.841]], "symbols": ["Si", "Si", "Si", "Si"], "positions_A": [[0.0, 0.0, 0.96], [0.0, 1.358, 2.881], [1.92, 2.716, 2.881], [1.92, 4.074, 0.96]]}, "structure_after_relaxing": {"cell_A": [[3.841, 0.0, 0.0], [0.0, 5.432, 0.0], [0.0, 0.0, 3.841]], "symbols": ["Si", "Si", "Si", "Si"], "positions_A": [[0.0, 0.0, 0.96], [0.0, 1.358, 2.881], [1.92, 2.716, 2.881], [1.92, 4.074, 0.96]]}}, "superlattice_before_relaxing": {"cell_A": [[7.682, 0.0, 0.0], [0.0, 10.864, 0.0], [0.0, 0.0, 31.333]], "symbols": ["Si", "Si", "Si", "Si", "Si", "Si", "Si", "Sn", "Si", "Si", "Si", "Si", "Si", "Sn", "Si", "Sn", "Si", "Si", "Si", "Si", "Si", "Si", "Si", "Si", "Si", "Si", "Si", "Si", "Si", "Si", "Sn", "Si", "Si", "Si", "Si", "Si", "Si", "Si", "Si", "Sn", "Si", "Si", "Si", "Si", "Si", "Sn", "Si", "Sn", "Si", "Si", "Si", "Si", "Si", "Si", "Si", "Si", "Si", "Si", "Si", "Si", "Si", "Si", "Sn", "Si", "Si", "Si", "Si", "Si", "Si", "Si", "Si", "Si", "Si", "Si", "Si", "Si", "Si", "Si", "Si", "Si", "Si", "Si", "Si", "Si", "Si", "Si", "Si", "Si", "Si", "Si", "Si", "Si", "Si", "Si", "Si", "Si", "Si", "Si", "Si", "Si", "Si", "Si", "Si", "Si", "Si", "Si", "Si", "Si", "Si", "Si", "Si", "Si", "Si", "Si", "Si", "Si", "Si", "Si", "Si", "Si", "Si", "Si", "Si", "Si", "Si", "Si", "Si", "Si"], "positions_A": [[0.003, 0.015, 1.02], [7.665, 1.376, 2.958], [1.936, 2.617, 2.87], [1.938, 4.015, 1.033], [7.607, 0.144, 4.97], [7.642, 1.345, 7.024], [1.916, 2.635, 7.109], [1.933, 3.996, 4.96], [7.666, 5.291, 1.137], [7.642, 6.779, 2.944], [1.921, 8.061, 2.877], [1.946, 9.514, 1.027], [7.571, 5.425, 4.84], [0.061, 6.659, 7.018], [2.043, 8.148, 7.122], [1.938, 9.488, 4.981], [3.853, 0.037, 1.038], [3.852, 1.364, 2.962], [5.734, 2.727, 2.978], [5.738, 4.017, 1.02], [3.923, 0.165, 4.96], [3.877, 1.349, 7.026], [5.76, 2.758, 7.004], [5.728, 4.042, 4.968], [3.853, 5.391, 1.023], [3.873, 6.776, 2.962], [5.755, 8.19, 2.967], [5.757, 9.608, 1.132], [3.926, 5.523, 4.979], [3.798, 6.68, 7.03], [5.666, 8.325, 6.98], [5.753, 9.636, 4.834], [0.003, 0.015, 9.004], [7.665, 1.376, 10.942], [1.936, 2.617, 10.854], [1.938, 4.015, 9.017], [7.607, 0.144, 12.954], [7.642, 1.345, 15.008], [1.916, 2.635, 15.093], [1.933, 3.996, 12.944], [7.666, 5.291, 9.121], [7.642, 6.779, 10.929], [1.921, 8.061, 10.861], [1.946, 9.514, 9.011], [7.571, 5.425, 12.824], [0.061, 6.659, 15.003], [2.043, 8.148, 15.106], [1.938, 9.488, 12.965], [3.853, 0.037, 9.022], [3.852, 1.364, 10.946], [5.734, 2.727, 10.962], [5.738, 4.017, 9.004], [3.923, 0.165, 12.945], [3.877, 1.349, 15.011], [5.76, 2.758, 14.989], [5.728, 4.042, 12.952], [3.853, 5.391, 9.007], [3.873, 6.776, 10.946], [5.755, 8.19, 10.951], [5.757, 9.608, 9.116], [3.926, 5.523, 12.964], [3.798, 6.68, 15.014], [5.666, 8.325, 14.964], [5.753, 9.636, 12.818], [0.0, 0.0, 16.929], [0.0, 1.358, 18.849], [1.92, 2.716, 18.849], [1.92, 4.074, 16.929], [0.0, 0.0, 20.77], [0.0, 1.358, 22.69], [1.92, 2.716, 22.69], [1.92, 4.074, 20.77], [0.0, 0.0, 24.611], [0.0, 1.358, 26.531], [1.92, 2.716, 26.531], [1.92, 4.074, 24.611], [0.0, 0.0, 28.452], [0.0, 1.358, 30.372], [1.92, 2.716, 30.372], [1.92, 4.074, 28.452], [0.0, 5.432, 16.929], [0.0, 6.79, 18.849], [1.92, 8.148, 18.849], [1.92, 9.506, 16.929], [0.0, 5.432, 20.77], [0.0, 6.79, 22.69], [1.92, 8.148, 22.69], [1.92, 9.506, 20.77], [0.0, 5.432, 24.611], [0.0, 6.79, 26.531], [1.92, 8.148, 26.531], [1.92, 9.506, 24.611], [0.0, 5.432, 28.452], [0.0, 6.79, 30.372], [1.92, 8.148, 30.372], [1.92, 9.506, 28.452], [3.841, 0.0, 16.929], [3.841, 1.358, 18.849], [5.762, 2.716, 18.849], [5.762, 4.074, 16.929], [3.841, 0.0, 20.77], [3.841, 1.358, 22.69], [5.762, 2.716, 22.69], [5.762, 4.074, 20.77], [3.841, 0.0, 24.611], [3.841, 1.358, 26.531], [5.762, 2.716, 26.531], [5.762, 4.074, 24.611], [3.841, 0.0, 28.452], [3.841, 1.358, 30.372], [5.762, 2.716, 30.372], [5.762, 4.074, 28.452], [3.841, 5.432, 16.929], [3.841, 6.79, 18.849], [5.762, 8.148, 18.849], [5.762, 9.506, 16.929], [3.841, 5.432, 20.77], [3.841, 6.79, 22.69], [5.762, 8.148, 22.69], [5.762, 9.506, 20.77], [3.841, 5.432, 24.611], [3.841, 6.79, 26.531], [5.762, 8.148, 26.531], [5.762, 9.506, 24.611], [3.841, 5.432, 28.452], [3.841, 6.79, 30.372], [5.762, 8.148, 30.372], [5.762, 9.506, 28.452]]}, "superlattice_after_relaxing": {"cell_A": [[7.682, 0.0, 0.0], [0.0, 10.864, 0.0], [0.0, 0.0, 31.333]], "symbols": ["Si", "Si", "Si", "Si", "Si", "Si", "Si", "Sn", "Si", "Si", "Si", "Si", "Si", "Sn", "Si", "Sn", "Si", "Si", "Si", "Si", "Si", "Si", "Si", "Si", "Si", "Si", "Si", "Si", "Si", "Si", "Sn", "Si", "Si", "Si", "Si", "Si", "Si", "Si", "Si", "Sn", "Si", "Si", "Si", "Si", "Si", "Sn", "Si", "Sn", "Si", "Si", "Si", "Si", "Si", "Si", "Si", "Si", "Si", "Si", "Si", "Si", "Si", "Si", "Sn", "Si", "Si", "Si", "Si", "Si", "Si", "Si", "Si", "Si", "Si", "Si", "Si", "Si", "Si", "Si", "Si", "Si", "Si", "Si", "Si", "Si", "Si", "Si", "Si", "Si", "Si", "Si", "Si", "Si", "Si", "Si", "Si", "Si", "Si", "Si", "Si", "Si", "Si", "Si", "Si", "Si", "Si", "Si", "Si", "Si", "Si", "Si", "Si", "Si", "Si", "Si", "Si", "Si", "Si", "Si", "Si", "Si", "Si", "Si", "Si", "Si", "Si", "Si", "Si", "Si"], "positions_A": [[-0.019, -0.017, 1.029], [7.645, 1.377, 2.935], [1.922, 2.622, 2.766], [1.915, 4.101, 0.968], [7.603, 0.166, 4.95], [7.642, 1.357, 7.001], [1.915, 2.646, 7.071], [1.941, 3.972, 4.894], [7.66, 5.44, 0.982], [7.629, 6.793, 2.901], [1.916, 8.057, 2.86], [1.912, 9.49, 1.001], [7.576, 5.406, 4.775], [0.062, 6.663, 6.95], [2.04, 8.161, 7.08], [1.939, 9.514, 4.942], [3.849, -0.034, 1.004], [3.865, 1.37, 2.887], [5.741, 2.761, 2.945], [5.759, 4.076, 1.0], [3.916, 0.207, 4.913], [3.875, 1.363, 6.993], [5.76, 2.766, 6.981], [5.723, 4.043, 4.948], [3.855, 5.436, 1.03], [3.879, 6.79, 2.971], [5.752, 8.213, 2.915], [5.76, 9.487, 0.957], [3.922, 5.52, 4.965], [3.794, 6.691, 7.001], [5.666, 8.336, 6.915], [5.742, 9.674, 4.774], [0.002, 0.021, 8.97], [7.668, 1.384, 10.902], [1.936, 2.633, 10.824], [1.937, 4.029, 8.98], [7.605, 0.146, 12.906], [7.638, 1.35, 14.948], [1.919, 2.623, 15.072], [1.937, 4.007, 12.928], [7.667, 5.309, 9.071], [7.645, 6.788, 10.889], [1.922, 8.072, 10.829], [1.943, 9.521, 8.975], [7.572, 5.437, 12.791], [0.05, 6.664, 14.983], [2.046, 8.139, 15.082], [1.938, 9.491, 12.942], [3.851, 0.041, 8.98], [3.851, 1.372, 10.902], [5.736, 2.732, 10.922], [5.74, 4.031, 8.971], [3.924, 0.169, 12.899], [3.89, 1.358, 14.959], [5.766, 2.776, 14.938], [5.731, 4.053, 12.905], [3.853, 5.403, 8.973], [3.873, 6.787, 10.905], [5.756, 8.197, 10.913], [5.756, 9.61, 9.068], [3.933, 5.533, 12.915], [3.808, 6.685, 14.963], [5.664, 8.354, 14.963], [5.752, 9.638, 12.788], [0.02, 0.03, 16.922], [0.024, 1.359, 18.87], [1.936, 2.71, 18.946], [1.945, 3.988, 16.994], [0.002, -0.019, 20.787], [0.001, 1.347, 22.712], [1.923, 2.707, 22.727], [1.921, 4.092, 20.83], [0.001, -0.004, 24.645], [-0.001, 1.351, 26.572], [1.921, 2.705, 26.563], [1.922, 4.061, 24.648], [0.0, -0.002, 28.501], [0.005, 1.351, 30.435], [1.918, 2.724, 30.398], [1.92, 4.064, 28.474], [0.005, 5.281, 17.084], [0.012, 6.775, 18.891], [1.927, 8.149, 18.868], [1.953, 9.528, 16.957], [-0.001, 5.442, 20.827], [-0.002, 6.782, 22.751], [1.92, 8.134, 22.732], [1.919, 9.482, 20.808], [-0.0, 5.416, 24.657], [-0.003, 6.781, 26.571], [1.92, 8.139, 26.565], [1.922, 9.499, 24.646], [-0.001, 5.418, 28.484], [0.002, 6.785, 30.392], [1.916, 8.151, 30.401], [1.919, 9.501, 28.481], [3.842, 0.069, 16.963], [3.826, 1.354, 18.92], [5.754, 2.678, 18.881], [5.742, 4.014, 16.95], [3.845, -0.037, 20.811], [3.843, 1.345, 22.72], [5.762, 2.709, 22.713], [5.767, 4.07, 20.787], [3.841, -0.004, 24.65], [3.841, 1.35, 26.573], [5.759, 2.708, 26.572], [5.761, 4.059, 24.645], [3.837, -0.003, 28.496], [3.829, 1.349, 30.426], [5.757, 2.697, 30.426], [5.758, 4.06, 28.501], [3.84, 5.385, 16.923], [3.838, 6.776, 18.84], [5.764, 8.126, 18.9], [5.757, 9.635, 17.115], [3.848, 5.435, 20.787], [3.846, 6.782, 22.723], [5.765, 8.139, 22.751], [5.769, 9.475, 20.825], [3.842, 5.421, 24.646], [3.842, 6.781, 26.573], [5.761, 8.143, 26.571], [5.761, 9.504, 24.657], [3.838, 5.423, 28.501], [3.833, 6.785, 30.426], [5.759, 8.128, 30.385], [5.759, 9.505, 28.486]]}, "run_times": ["r²SCAN+rVV10 relaxation of a strained layer in VASP, 2 runs (4 to 32 atoms): 40 to 1,445 s each on 16 vCPUs (AMD EPYC, Intel Xeon).", "r²SCAN and HSE06 levels of a strained layer in VASP, 2 runs (4 to 32 atoms): 31 to 1,023 s each on 16 vCPUs (AMD EPYC, Intel Xeon).", "r²SCAN levels of a strained layer, without and with spin–orbit coupling, in VASP, 2 runs (4 to 32 atoms): 21 to 326 s each on 16 vCPUs (AMD EPYC, Intel Xeon).", "r²SCAN relaxation of the superlattice in VASP (128 atoms): 965 s on 60 vCPUs (AMD EPYC)."]}